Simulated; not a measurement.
{"formula": "PtAu2Zn7", "space_group": "P3m1", "property": "optical response and colour of a metal", "method": {"name": "r²SCAN", "program": "dft", "known_error": "In our tests on 21 metals, its reflectance near 633 nm missed the measured one by 4 percentage points in the median, but by 19 to 28 in copper, TiN and AuAl₂, and in an earlier test by 38 in VN."}, "notes": ["The spectrum is that of independent particles, without local fields or spin–orbit coupling. The free electrons' damping isn't calculated, but taken as 0.1 eV. The transitions between bands are smeared by 0.1 eV, and their lifetimes, which would smooth peaks and dips, are left out.", "A reflectance is a flat surface's at normal incidence, and the colour is that of its mirror reflection in daylight. They and ε are means over polarisations. The film is free-standing and has that mean ε, and the sunlight is AM1.5G. The sphere is far smaller than the wavelength, and a value for a range is a mean over photon energy.", "r²SCAN puts the filled d bands of Au too high, so any transitions from them begin too low, in a true metal by some tenths of an eV.", "The lowest plasmon is taken as the first energy at which ε₁ rises through zero with an ε₂ under 2, or under 5 if that zero is sharp. The strongest peak of energy loss can lie far higher. Over 8 eV ε₁ often grazes zero, so the plasmon can be many eV wide, and another zero could have counted. Its energy hasn't been tested against measurement."], "structure": {"cell": {"a": 4.285, "c": 10.422}, "sites": [["Pt", "1a", 0, 0, 0], ["Au", "1b", "1/3", "2/3", 0.3485], ["Au", "1c", "2/3", "1/3", 0.6877], ["Zn", "1a", 0, 0, 0.2491], ["Zn", "1a", 0, 0, 0.7513], ["Zn", "1b", "1/3", "2/3", 0.1048], ["Zn", "1b", "1/3", "2/3", 0.5936], ["Zn", "1b", "1/3", "2/3", 0.8565], ["Zn", "1c", "2/3", "1/3", 0.4343], ["Zn", "1c", "2/3", "1/3", 0.9712]], "relaxed_in": "r²SCAN", "starting_structure": "a calculated one from the Alexandria database"}, "values": {"unscreened_plasma_energy_of_free_electrons_eV": 7.23, "least_unscreened_plasma_energy_over_polarisations_eV": 6.46, "polarisation_of_plasmon_and_onset": "across c", "lowest_plasmon_eV": 11.35, "interband_onset_eV": null, "reflectance_percent": {"450 nm": 62, "550 nm": 82, "633 nm": 87, "650 nm": 87}, "permittivity_at_633_nm": {"ε1": -21, "ε2": 8.0}, "interband_ε2": {"0.5 eV": 114, "0.75 eV": 66, "1 eV": 50, "1.25 eV": 26, "1.5 eV": 18, "2 eV": 6.8, "3 eV": 7.3, "5 eV": 4.3}, "plasmonic_quality_−ε1/ε2_at_633_nm": 2.7, "colour_CIELAB": {"L*": 92, "a*": -1, "b*": 15, "C*": 15}, "sunlight_absorbed_by_an_opaque_piece_percent": 18, "daylight_through_a_10_nm_film_percent": 37, "width_of_hyperbolic_range_eV": 0.0, "absorption_of_a_small_sphere_in_water_um2_per_um3": {"400 to 700 nm": 22, "700 to 1350 nm": 1.5}, "mean_interband_ε2_from_800_to_2500_nm": 50}, "ground_state": {"method": "r²SCAN", "program": "dft", "energy_above_hull_meV_per_atom": 50, "magnetic_order": "none"}, "notes_on_the_results": {"notes": ["The free electrons' plasma energy is 7.23 eV (7.6 across c and 6.5 along c). The plasmon is given for light polarised across c, where the crystal conducts best. With the transitions between bands, the lowest plasmon lies at 11.35 eV, where that polarisation's ε₁ rises through zero and ε₂, with the free electrons' part, is 1.6.", "Up to 8 eV, the mean ε₂ of the transitions between bands has a local peak of 8.2 at 3.3 eV. For light polarised across c, the ε₂ of the transitions between bands is already over 1 at 0.3 eV, the lowest energy that is looked at, so no onset is given. A clear window, in which it stays under 1 just above the plasmon, is looked for only where the plasmon lies under 5 eV.", "At 633 nm, depending on the polarisation, it reflects 88% across c and 85% along c, a contrast of 2 points by the unrounded values.", "The absorption of a small sphere of it in water has no strong, clear peak between 0.5 and 5 eV, but rises to 114 μm² per μm³ by 5 eV. The sphere's plasmon needs ε₁ near −3.5 and a small ε₂.", "From 7.71 eV to 7.86 eV, ε₁ is negative for one polarisation and positive for another. But to count as hyperbolic it has to be larger in size than ε₂ in both, and no such range is 0.05 eV wide. Within that stretch it comes nearest at 7.80 eV, where ε is −0.44 + 2.7i across c and 0.04 + 2.7i along c."]}, "run_times": {"this_property": ["r²SCAN single point with independent-particle optics (10 atoms, 450 k-points, 127 bands, k·p interpolation between the k-points): 1.8 min on 4 vCPUs (AMD EPYC)."]}}